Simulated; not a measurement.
{"formula": "Li2SrCeF8", "space_group": "I-4", "property": "relaxed structure and formation energy", "method": {"name": "r²SCAN", "program": "dft", "known_error": "On oxides and halides in our tests, it missed measured formation enthalpies by 0.07 eV per atom and volumes by 1% on average. Its competing phases and elements may have used any of our builds. Put on one zero, their energies agreed within 0.13 meV per atom in nine of ten, but about one magnetic run in fifty ended in another state."}, "notes": ["A learned potential took the relaxation's first steps, and DFT finished it. No distortion of lower symmetry was looked for, except any that an order of spins or orbitals brings, so the crystal may be unstable against one.", "The hull is built from a list of measured and predicted phases of these elements, in the same method. Most of those were relaxed by a learned potential and then loosely by DFT, which in a few left the potential's cell as it was.", "A label such as Li1 counts that element's sites, in the structure's order.", "The formation energy is relative to bcc Li, fcc Sr (ferromagnetic in r²SCAN, unlike the real metal; the moments lower that metal by about 8 meV per Sr atom), fcc Ce and F₂ molecules.", "Our list of phases has no other structure of this formula, so none was compared.", "The gap of a halide in r²SCAN is typically 25 to 35% too narrow, by our tests."], "structure": {"cell": {"a": 5.261, "c": 11.339}, "sites": [["Li", "2a", 0, 0, 0], ["Li", "2c", 0, 0.5, 0.25], ["Sr", "2b", 0, 0, 0.5], ["Ce", "2d", 0, 0.5, 0.75], ["F", "8g", 0.1411, 0.2726, 0.9111], ["F", "8g", 0.1698, 0.7777, 0.3215]], "relaxed_in": "r²SCAN", "before_relaxation": {"source": "a calculated one from the Alexandria database", "space_group": "I-4", "cell": {"a": 5.355, "c": 11.425}, "sites": [["Li", "2a", 0, 0, 0], ["Li", "2c", 0, 0.5, 0.25], ["Sr", "2b", 0, 0, 0.5], ["Ce", "2d", 0, 0.5, 0.75], ["F", "8g", 0.143, 0.2758, 0.9114], ["F", "8g", 0.1745, 0.7789, 0.3212]]}}, "values": {"formation_energy_eV_per_atom": -3.801, "energy_above_hull_meV_per_atom": 4, "cohesive_energy_eV_per_atom": 5.13, "band_gap_eV": 3.03, "gap_is_direct": true, "least_direct_gap_eV": 3.03, "density_g_per_cm3": 4.17, "volume_Å3_per_atom": 13.08, "magnetic_order": "none", "dimensions_of_bonding": 3, "is_polar": false, "nearest_neighbours_Å": {"Li–F": 1.89, "Ce–F": 2.25, "Sr–F": 2.45}, "neighbours": {"Li1": "4 F at 1.90 Å [LiF₄ tetrahedron, angles 106 to 116°]", "Li2": "4 F at 1.89 Å [LiF₄, with angles of 101 and 129°]", "Sr": "8 F (4 at 2.45 and 4 at 2.50 Å) [SrF₈ triangular dodecahedron]", "Ce": "8 F (4 at 2.25 and 4 at 2.31 Å) [CeF₈ triangular dodecahedron]", "F1": "1 Li at 1.90 Å, 1 Ce at 2.31 Å and 1 Sr at 2.45 Å", "F2": "1 Li at 1.89 Å, 1 Ce at 2.25 Å and 1 Sr at 2.50 Å"}, "shortest_distances_of_other_pairs_Å": {"Li–Sr": 3.72, "Li–Ce": 3.72, "Li–Li": 3.87, "Sr–Ce": 3.87}, "lowest_mixture_of_other_formulas": [{"formula": "SrCeF6", "space_group": "P2_1/m", "share_of_atoms": 0.667, "formation_energy_eV_per_atom": -4.122, "structure_is_from": "our own calculations"}, {"formula": "LiF", "space_group": "Fm-3m", "share_of_atoms": 0.333, "formation_energy_eV_per_atom": -3.171, "structure_is_from": "the Materials Project"}], "energy_above_that_mixture_meV_per_atom": 4}, "notes_on_the_results": {"notes": ["Through its 4 F, each Li shares corners with 4 Sr and 4 Ce. Through its 8 F, Sr shares edges with 4 Ce, and corners with 8 Li. Through its 8 F, Ce shares edges with 4 Sr, and corners with 8 Li.", "The relaxed crystal is itself among the listed phases, one from Alexandria.", "No moments survive from a start with parallel spins.", "The band gap is direct, at a point near k = (0.06, 0.37, 1). The conduction bands are as low at the zone-boundary point k = (0, 0, 1), to within 0.01 eV. Here k is in the reciprocal axes of the conventional cell."]}, "run_times": {"relaxation_and_ground_state": ["The learned potential PET-MAD, first guess at the structure, which DFT may not use (12 atoms): 15 s on 4 vCPUs (AMD EPYC).", "r²SCAN single point, 2 runs (12 atoms): 17 s (75 k-points, spin-polarised) and 20 s (245 k-points) on 4 vCPUs (Intel Xeon).", "r²SCAN relaxation (12 atoms, 75 k-points, 5 steps): 16 s on 4 vCPUs (Intel Xeon).", "r²SCAN single point with band energies, 2 runs (12 atoms, 75 k-points): 23 s (bands at 82 k-points) and 26 s (bands at 58 k-points) on 4 vCPUs (Intel Xeon).", "Together these used 7.8 vCPU-minutes."]}}